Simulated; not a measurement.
{"material": "amorphous SiO₂/largely crystalline HfO₂ with an oxide layer of U, at 10.9×10¹⁴ cations/cm²", "family": "thinner and thicker dipole layers between amorphous silica and largely crystalline hafnia", "design": {"dopant": "U", "codopant": null, "share": 50, "cations": 12}, "added_cations_1e14_per_cm2": {"U": 10.88}, "method": "Learned potentials made this structure. NEP89 quenched the two films, and PET-MAD relaxed them, and then, with every mass set to 25 u, melted the middle of the stack at 5000 K, held it at 3200 K for 4.5 ps, cooled it to 1400 K in 9 ps and then to 100 K, and relaxed it. r²SCAN at 500 eV (PAW, Γ point, dipole correction) then relaxed it for up to 12 steps, towards 0.12 eV/Å. Atoms tagged 0 stayed where the potentials put them, and those tagged 2 moved as one body. The undoped stacks' and crystalline oxides' values were calculated beforehand in the DFT code, with the same PAW files. A threshold shift is the vacuum step of a blank, which is the same stack with a layer of HfO₂, less this stack's. The blank's layer has as many cations as this one. What HSE06 adds to the blank is taken from a blank with eight. No cell was tested for whether bonds still join the silica to the hafnia.", "check_against_measurements": "At this dose the method failed its check. With La, Al and Y, mean shifts from the blank were 0.37 V off, where predicting no shift gives 0.29, though the three came out in the measured order. From the stack with no layer, which wasn't the check's zero, they were 0.20 V off. The measured values were interpolated or scaled from other doses, and the other elements and quantities are unchecked at this one. No measured shift was compared for U.", "limits": "There is no silicon channel, gate metal or fixed charge, and the layer was put at the interface by hand. The potentials have no explicit long-range electrostatics. PET-MAD's energies favour large dipoles more than r²SCAN's do, so it probably exaggerates differences between layers. The slab's free faces can set its gap. The melt's height is fixed by an assumed volume for each oxide, which the added thickness mostly repeats.", "note": "This is one small glass. Its step scatters from glass to glass by 0.6 to 1.2 V, depending on the layer, so only the mean of many is a prediction. A state's shares are as the DFT code divides it among the atoms, and another division would give other shares.", "zero_of_the_shifts": "The blank only adds HfO₂ to HfO₂, which should shift nothing, yet its vacuum step lies 0.41 ± 0.05 V from that of the stack with no layer, for an unknown cause. So the zero of these shifts is unsure by about that much, and those from the blank were mostly more negative than the measured ones. This layer's mean shift is negative from the blank and positive from the stack with no layer, so the calculation doesn't show which way it moves a threshold.", "threshold_shift_of_all_cells_V": {"mean": -0.301, "standard_error": 0.068, "cells": 117, "mean_from_the_stack_with_no_layer": 0.096}, "r2SCAN": {"vacuum_step_hafnia_less_silica_eV": -0.774, "slab_gap_eV": 1.463, "highest_filled_state_shares": {"Si": 0.0, "O": 0.95, "Hf": 0.05, "U": 0.0}, "lowest_empty_state_shares": {"Si": 0.0, "O": 0.11, "Hf": 0.0, "U": 0.88}, "threshold_shift_V": -0.574, "largest_force_left_eV_per_angstrom": 0.332, "dopants": {"U": {"effective_coordination_number": 3.77, "oxygen_bond_angstrom": 1.951, "share_of_its_oxygens_on_Si": 0.02, "share_of_its_oxygens_on_Hf": 0.34}}, "Si_O_Si_bridges": 47, "oxygens_on_one_Si": 2, "O_O_bonds": 0}, "structure_from_the_learned_potentials": {"cell_angstrom": [10.5, 10.5, 33.0], "elements": "Si O Si Si Si O O O O Si O O Si O O O O O Si O O Si O O Si Si O Si O Si O O O O Si O O Si O Si O O O Si Si O Si Si Si O Si O O O Si O O O O O O O O Si O O O O O Si O O O Hf Hf Hf Hf Hf Hf O Hf O Hf O O O O O Hf Hf O O O O Hf O O O Hf O O O O O Hf O O O O Hf Hf Hf Hf O O O O O O O O Hf O Hf O O O Hf O O O O Hf O O O O Hf O Hf O O Hf O U O O U O O O O O O O O O O O O O O O O O O O O U U O O O O O U O O U O O U O U O U O U U O O U", "tags": "111101100011101111100011001001100010010001111001001111000110010000110111121221211111212122211222211112121211212212112211112112211122112222221222111111111111111111111111111111111111111111111111", "positions_angstrom": [[9.377, 8.506, 11.904], [7.518, 1.474, 12.275], [6.611, 7.644, 12.096], [2.163, 7.026, 9.615], [8.864, 7.868, 6.566], [9.963, 1.939, 12.43], [0.32, 8.431, 12.633], [5.533, 2.681, 6.904], [7.373, 4.471, 6.264], [2.384, 2.802, 9.12], [2.165, 6.87, 13.476], [9.477, 4.301, 10.519], [5.158, 4.875, 11.987], [10.433, 10.126, 8.795], [4.321, 9.958, 10.656], [8.841, 1.429, 9.941], [9.4, 7.738, 10.448], [3.195, 1.654, 9.897], [8.028, 7.41, 9.619], [9.747, 3.645, 5.615], [7.304, 3.575, 8.708], [9.928, 2.061, 5.995], [6.076, 6.142, 12.421], [8.109, 7.868, 12.723], [4.35, 5.27, 9.024], [6.373, 3.944, 7.414], [2.297, 7.842, 10.993], [0.784, 9.171, 7.783], [3.167, 4.187, 8.905], [2.211, 5.239, 13.227], [1.01, 4.714, 12.268], [6.188, 0.344, 5.885], [8.029, 0.079, 7.73], [1.421, 7.861, 8.468], [0.581, 4.481, 10.718], [2.064, 2.247, 7.656], [4.922, 0.519, 8.238], [5.983, 1.89, 12.057], [10.311, 8.581, 6.646], [8.949, 4.845, 6.397], [3.718, 6.763, 9.103], [1.224, 5.737, 9.903], [5.017, 2.497, 20.037], [8.506, 4.545, 9.248], [4.546, 0.797, 9.77], [1.906, 10.106, 7.099], [2.13, 1.106, 6.523], [8.945, 1.125, 11.529], [5.07, 1.144, 6.738], [5.334, 5.141, 7.755], [4.41, 9.791, 12.267], [5.499, 8.676, 12.666], [5.704, 1.668, 10.48], [7.685, 5.852, 9.666], [7.746, 10.481, 6.125], [3.649, 1.097, 5.939], [9.071, 6.394, 5.892], [5.131, 4.906, 10.378], [5.743, 3.431, 12.457], [9.815, 1.931, 7.624], [0.899, 1.515, 5.524], [3.281, 0.482, 18.845], [9.45, 4.824, 7.954], [9.256, 0.728, 8.563], [8.181, 7.773, 8.052], [7.981, 8.925, 5.685], [3.63, 4.935, 12.519], [9.114, 3.711, 14.647], [8.751, 1.072, 5.408], [1.912, 8.168, 12.522], [6.791, 8.022, 10.492], [1.138, 3.113, 10.07], [3.595, 7.058, 21.809], [7.002, 9.23, 27.163], [3.367, 5.554, 23.273], [8.752, 6.646, 26.064], [5.249, 1.394, 26.062], [0.594, 5.265, 20.296], [5.25, 6.644, 26.065], [3.21, 3.495, 23.308], [0.031, 10.456, 23.41], [5.344, 1.422, 17.307], [7.888, 5.698, 19.849], [3.975, 2.631, 14.906], [1.749, 0.025, 27.533], [9.351, 5.776, 21.452], [0.005, 5.238, 25.585], [1.292, 10.225, 20.336], [0.001, 9.233, 27.164], [1.75, 6.644, 26.069], [10.497, 10.487, 25.58], [6.818, 6.209, 21.49], [2.043, 9.415, 22.699], [3.498, 10.482, 25.578], [0.001, 3.981, 27.166], [7.002, 2.508, 25.774], [1.748, 2.831, 27.589], [7.186, 8.857, 22.439], [7.894, 4.868, 22.914], [9.321, 3.415, 22.966], [7.094, 0.35, 19.263], [8.752, 8.082, 27.591], [1.135, 8.264, 16.387], [5.25, 0.023, 27.534], [6.833, 10.469, 23.43], [0.002, 7.763, 25.774], [0.932, 7.216, 21.032], [9.968, 8.521, 18.702], [8.748, 0.024, 27.538], [4.869, 2.764, 22.236], [8.752, 1.395, 26.064], [3.501, 9.231, 27.162], [2.457, 8.463, 20.923], [1.75, 8.084, 27.592], [3.758, 8.334, 16.349], [6.532, 1.25, 21.807], [7.002, 10.481, 25.578], [3.5, 7.757, 25.776], [1.82, 6.698, 23.988], [6.771, 6.942, 15.703], [8.703, 0.862, 23.885], [3.504, 0.002, 23.508], [10.5, 2.515, 25.771], [1.288, 3.017, 22.566], [6.338, 3.703, 23.111], [7.002, 7.757, 25.775], [8.748, 5.273, 27.536], [0.037, 6.802, 22.974], [4.486, 6.328, 17.951], [8.806, 6.333, 23.943], [5.251, 2.831, 27.588], [3.497, 5.23, 25.582], [5.582, 7.706, 22.281], [7.902, 3.685, 20.799], [6.998, 5.231, 25.58], [3.5, 2.508, 25.775], [5.248, 5.272, 27.538], [3.499, 3.979, 27.166], [8.752, 2.832, 27.591], [1.748, 1.396, 26.06], [2.466, 2.566, 20.987], [5.251, 8.082, 27.589], [7.001, 3.979, 27.164], [1.75, 5.274, 27.545], [2.429, 9.569, 17.354], [6.814, 1.983, 14.739], [9.095, 10.034, 11.584], [8.94, 0.108, 18.005], [1.43, 2.827, 18.208], [9.571, 1.457, 19.327], [4.448, 4.662, 21.418], [2.542, 5.04, 19.564], [8.638, 1.542, 16.77], [5.982, 9.717, 15.534], [4.719, 9.051, 20.717], [7.59, 7.048, 18.415], [4.009, 0.796, 21.695], [10.019, 8.652, 23.063], [8.824, 0.15, 21.46], [2.955, 9.385, 12.912], [9.708, 5.569, 18.862], [2.441, 8.271, 18.847], [0.714, 0.279, 17.738], [4.973, 0.771, 12.848], [0.132, 3.363, 20.641], [2.054, 4.67, 14.736], [4.307, 6.155, 15.18], [5.018, 9.231, 23.589], [8.666, 1.98, 21.376], [5.246, 1.033, 15.442], [3.513, 3.968, 17.11], [1.428, 5.9, 17.282], [0.909, 2.055, 15.233], [3.033, 0.529, 16.055], [0.282, 1.36, 21.956], [2.326, 2.819, 16.123], [5.126, 6.457, 23.84], [5.152, 1.319, 23.95], [1.347, 1.489, 19.622], [8.311, 9.133, 16.862], [1.737, 1.266, 23.948], [9.75, 7.286, 17.331], [6.284, 4.667, 19.006], [5.213, 0.442, 19.95], [9.198, 0.166, 14.472], [9.088, 1.947, 14.507], [9.485, 6.289, 15.899], [2.901, 6.288, 16.258], [4.402, 4.679, 19.313], [5.419, 9.12, 18.217], [1.34, 5.015, 22.282], [6.031, 7.94, 16.961]]}, "structure_after_r2SCAN": {"cell_angstrom": [10.5, 10.5, 33.0], "elements": "Si O Si Si Si O O O O Si O O Si O O O O O Si O O Si O O Si Si O Si O Si O O O O Si O O Si O Si O O O Si Si O Si Si Si O Si O O O Si O O O O O O O O Si O O O O O Si O O O Hf Hf Hf Hf Hf Hf O Hf O Hf O O O O O Hf Hf O O O O Hf O O O Hf O O O O O Hf O O O O Hf Hf Hf Hf O O O O O O O O Hf O Hf O O O Hf O O O O Hf O O O O Hf O Hf O O Hf O U O O U O O O O O O O O O O O O O O O O O O O O U U O O O O O U O O U O O U O U O U O U U O O U", "tags": "111101100011101111100011001001100010010001111001001111000110010000110111121221211111212122211222211112121211212212112211112112211122112222221222111111111111111111111111111111111111111111111111", "positions_angstrom": [[9.327, 8.573, 11.894], [7.568, 1.722, 12.274], [6.625, 7.637, 12.109], [2.168, 7.034, 9.613], [8.864, 7.868, 6.566], [10.048, 1.838, 12.429], [0.312, 8.654, 12.542], [5.533, 2.681, 6.904], [7.373, 4.471, 6.264], [2.384, 2.802, 9.12], [2.027, 6.991, 13.457], [9.484, 4.293, 10.52], [5.102, 4.923, 11.997], [10.433, 10.126, 8.795], [4.377, 9.971, 10.651], [8.863, 1.429, 9.946], [9.387, 7.809, 10.438], [3.216, 1.665, 9.9], [8.024, 7.419, 9.62], [9.747, 3.645, 5.615], [7.304, 3.575, 8.708], [9.928, 2.061, 5.995], [6.065, 6.15, 12.439], [8.131, 7.819, 12.729], [4.35, 5.27, 9.024], [6.373, 3.944, 7.414], [2.304, 7.882, 10.974], [0.784, 9.171, 7.783], [3.167, 4.187, 8.905], [2.157, 5.358, 13.239], [0.991, 4.744, 12.291], [6.188, 0.344, 5.885], [8.029, 0.079, 7.73], [1.421, 7.861, 8.468], [0.586, 4.488, 10.734], [2.064, 2.247, 7.656], [4.922, 0.519, 8.238], [5.995, 1.957, 12.043], [10.311, 8.581, 6.646], [8.949, 4.845, 6.397], [3.718, 6.763, 9.103], [1.227, 5.75, 9.924], [5.181, 2.772, 20.207], [8.511, 4.543, 9.25], [4.57, 0.817, 9.769], [1.906, 10.106, 7.099], [2.13, 1.106, 6.523], [8.932, 1.152, 11.541], [5.07, 1.144, 6.738], [5.334, 5.141, 7.755], [4.458, 9.813, 12.257], [5.535, 8.699, 12.687], [5.736, 1.686, 10.472], [7.708, 5.856, 9.679], [7.746, 10.481, 6.125], [3.649, 1.097, 5.939], [9.071, 6.394, 5.892], [5.118, 4.919, 10.389], [5.612, 3.456, 12.476], [9.815, 1.931, 7.624], [0.899, 1.515, 5.524], [3.443, 0.873, 19.074], [9.45, 4.824, 7.954], [9.256, 0.728, 8.563], [8.181, 7.773, 8.052], [7.981, 8.925, 5.685], [3.581, 5.088, 12.527], [9.136, 3.81, 14.489], [8.751, 1.072, 5.408], [1.883, 8.284, 12.47], [6.779, 8.008, 10.503], [1.158, 3.124, 10.093], [3.73, 7.452, 22.178], [7.139, 9.736, 27.496], [3.48, 6.056, 23.7], [8.889, 7.152, 26.397], [5.386, 1.9, 26.394], [0.727, 5.716, 20.653], [5.386, 7.15, 26.398], [3.459, 4.009, 23.528], [0.266, 10.846, 23.791], [5.115, 2.071, 17.097], [7.982, 6.088, 20.145], [3.853, 2.726, 14.801], [1.885, 0.531, 27.866], [9.471, 6.195, 21.808], [0.142, 5.743, 25.918], [1.515, 10.7, 20.679], [0.138, 9.739, 27.497], [1.886, 7.15, 26.402], [10.634, 10.993, 25.913], [6.943, 6.714, 21.796], [2.22, 9.888, 23.042], [3.635, 10.988, 25.91], [0.138, 4.487, 27.499], [7.138, 3.013, 26.107], [1.885, 3.337, 27.922], [7.249, 9.454, 22.552], [7.904, 5.417, 23.207], [9.223, 3.811, 23.221], [6.982, 0.97, 19.178], [8.889, 8.588, 27.924], [1.297, 8.614, 16.66], [5.386, 0.529, 27.867], [6.945, 10.953, 23.747], [0.138, 8.269, 26.107], [1.089, 7.628, 21.415], [10.257, 8.885, 19.047], [8.885, 0.529, 27.871], [5.069, 3.24, 22.433], [8.888, 1.901, 26.396], [3.638, 9.736, 27.495], [2.587, 8.872, 21.28], [1.887, 8.59, 27.925], [3.887, 8.603, 16.549], [6.772, 1.754, 22.112], [7.139, 10.986, 25.911], [3.636, 8.263, 26.109], [1.944, 7.206, 24.329], [6.722, 7.256, 16.059], [8.866, 1.183, 24.019], [3.689, 0.471, 23.867], [10.637, 3.021, 26.104], [1.568, 3.412, 22.831], [6.351, 4.27, 23.417], [7.138, 8.263, 26.108], [8.884, 5.779, 27.868], [0.14, 7.218, 23.328], [4.468, 6.607, 18.079], [8.887, 6.821, 24.266], [5.387, 3.337, 27.921], [3.634, 5.736, 25.915], [5.702, 8.186, 22.594], [7.908, 4.181, 21.037], [7.135, 5.737, 25.913], [3.636, 3.014, 26.107], [5.385, 5.778, 27.871], [3.636, 4.485, 27.498], [8.889, 3.338, 27.924], [1.884, 1.902, 26.393], [2.702, 2.927, 21.299], [5.388, 8.588, 27.922], [7.138, 4.485, 27.496], [1.887, 5.78, 27.878], [2.614, 9.876, 17.665], [6.839, 2.055, 14.762], [8.814, 10.055, 11.635], [9.071, 0.695, 18.418], [1.911, 3.218, 18.498], [9.71, 2.298, 19.309], [4.68, 5.009, 21.351], [2.603, 5.553, 19.818], [8.862, 1.765, 16.855], [6.17, 10.034, 15.902], [4.788, 9.411, 21.035], [7.704, 7.494, 18.731], [4.259, 1.189, 22.017], [10.175, 9.1, 23.33], [8.913, 0.741, 20.97], [2.985, 9.443, 12.88], [9.844, 6.022, 19.221], [2.616, 8.656, 19.196], [0.901, 0.684, 18.108], [5.052, 0.785, 12.843], [0.372, 3.774, 21.009], [2.033, 4.853, 14.78], [4.234, 6.533, 15.063], [5.172, 9.673, 23.958], [8.894, 2.502, 21.678], [5.223, 1.221, 15.42], [3.614, 4.408, 16.951], [1.513, 6.167, 17.319], [0.928, 2.315, 15.478], [3.046, 0.72, 16.237], [0.356, 1.755, 22.348], [2.429, 3.107, 16.195], [5.287, 6.928, 24.166], [5.3, 1.803, 24.243], [1.578, 1.902, 19.849], [8.477, 9.643, 17.381], [1.945, 1.765, 24.262], [9.875, 7.75, 17.671], [6.341, 5.166, 19.182], [5.362, 0.789, 20.283], [9.2, 0.267, 14.55], [9.148, 2.042, 14.512], [9.455, 6.783, 16.266], [2.896, 6.63, 16.213], [4.432, 5.003, 19.364], [5.374, 9.51, 18.528], [1.442, 5.416, 22.705], [6.09, 8.324, 17.301]]}, "run_times": ["melt and quench of 2 cells with the learned potential PET-MAD, 64 runs (192 atoms): 3,184 to 7,906 s each on 4 vCPUs (AMD EPYC, Intel Xeon).", "r²SCAN relaxation, 128 runs (192 atoms): 1,016 to 10,690 s each on 16 vCPUs (AMD EPYC, Intel Xeon).", "HSE06 single point, 4 runs (192 atoms): 844 to 1,442 s each on 16 vCPUs (AMD EPYC)."]}